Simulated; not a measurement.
{"formula": "Tl6SBr4", "space_group": "P4/mnc", "property": "electronic permittivity and Born charges", "method": {"name": "HSE06 perturbation theory, with the ions held, on the structure from r²SCAN+rVV10", "program": "dft", "known_error": "In our tests of HSE06 on 19 crystals without moments, the electronic permittivity was typically 2% from the measured one, and at worst 35% too low."}, "notes": ["The indices and the reflectance, at normal incidence, hold well below the gap and above the vibrations, and the polarisability is by Clausius and Mossotti's relation. A single permittivity is a mean over directions, and the single index and the reflectance follow from the mean electronic permittivity. The principal indices are listed lowest first, and the birefringence is their spread.", "Tensors have x along a and y in the plane of a and b, and a Born tensor is that of the atom at its site's listed position, with a row for each direction of the field. An element's sites are numbered in the structure's order.", "The structure's stability wasn't tested in HSE06.", "The values leave out spin–orbit coupling.", "The remaining notes are on the crystal's structure and ground state.", "Without spin–orbit coupling, the gap in r²SCAN+rVV10 of a halide of Tl or Pb is typically about 10% too narrow.", "With spin–orbit coupling a gap in r²SCAN+rVV10 is usually too narrow, so it needn't be nearer the real one than the gap without."], "caution": "Some of these results are doubtful; see the notes after them.", "values": {"electronic_permittivity": 6.18, "refractive_index": 2.49, "principal_refractive_indices": [2.446, 2.446, 2.565], "birefringence": 0.118, "reflectance_below_the_gap": 0.182, "electronic_polarisability_Å3_per_formula_unit": 52.5, "electronic_permittivity_tensor": [[5.99, 0, 0], [0, 5.99, 0], [0, 0, 6.58]], "born_charges_e": [{"site": "Tl1", "mean": 2.01, "tensor": [[1.87, -0.06, 0], [0.06, 1.87, 0], [0, 0, 2.3]]}, {"site": "Tl2", "mean": 1.97, "tensor": [[1.68, 0.1, 0], [0.12, 2.29, 0], [0, 0, 1.95]]}, {"site": "S", "mean": -3.67, "tensor": [[-3.29, 0.16, 0], [-0.16, -3.29, 0], [0, 0, -4.43]]}, {"site": "Br", "mean": -2.06, "tensor": [[-2.1, 0.3, -0.23], [0.3, -2.1, 0.23], [-0.25, 0.25, -1.99]]}]}, "structure": {"cell": {"a": 8.625, "c": 9.327}, "sites": [["Tl", "4e", 0, 0, 0.3053], ["Tl", "8h", 0.1152, 0.3219, 0], ["S", "2a", 0, 0, 0], ["Br", "8g", 0.1628, 0.6628, 0.25]], "relaxed_in": "r²SCAN+rVV10", "starting_structure": "a calculated one from the Materials Project"}, "ground_state": {"method": "r²SCAN+rVV10", "program": "dft", "energy_above_hull_meV_per_atom": 0, "magnetic_order": "none"}, "notes_on_the_results": {"notes": ["Those differ slightly, which adds to the error of any difference between the runs, and can by itself fail a check.", "The field's first k-mesh was too coarse, so HSE06's response is from a finer one."]}, "run_times": {"this_property": ["HSE06 single point (22 atoms, 8 k-points): 22 s on 16 vCPUs (AMD EPYC).", "HSE06 DFPT permittivity and Born charges with their ground state (22 atoms, 8 k-points): 9.4 min on 32 vCPUs (AMD EPYC).", "r²SCAN DFPT permittivity and Born charges with their ground state (22 atoms, 8 k-points): 64 s on 16 vCPUs (AMD EPYC).", "r²SCAN DFPT permittivity and Born charges with their ground state (22 atoms, 36 k-points, 5×5×5 k-mesh for the density and further k-points of its own for the field's response): 1.9 min on 16 vCPUs (AMD EPYC).", "HSE06 DFPT permittivity and Born charges with their ground state (22 atoms, 32 k-points, further k-points of its own for the field's response): 28 min on 32 vCPUs (Intel Xeon).", "Together these used 21 vCPU-hours."]}}